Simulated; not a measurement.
{"formula": "CaZrSi2O7", "space_group": "C2", "property": "Bader charges", "method": {"name": "r²SCAN, with Bader's analysis of the density", "program": "our DFT code", "known_error": "In our tests on over 100 crystals, our DFT code's and VASP's mean charges of an element differed by 0.01 e in the median, and by about 0.3 e at most, in perchlorates, where our DFT code's match a calculation with all the electrons."}, "notes": ["Sites are numbered by element in the order of the structure's list, and are given only where an element's atoms differ by 0.05 e or more.", "A Bader charge is not an oxidation state: in a salt it's usually smaller, and in an alloy it also counts how the atoms share the space.", "Our own script averages the atoms' charges, and gives any maximum of the density on a bond between two like atoms of a non-metal or metalloid to those atoms.", "The remaining notes are on the crystal's structure and ground state.", "The gap in r²SCAN is typically 20 to 30% too narrow, by our tests."], "structure": {"cell": {"a": 6.855, "b": 8.678, "c": 4.69, "beta": 101.54}, "sites": [["Ca", "2a", 0, 0, 0], ["Zr", "2a", 0, 0.6087, 0], ["Si", "4c", 0.213, 0.2859, 0.4184], ["O", "2b", 0, 0.2338, 0.5], ["O", "4c", 0.1246, 0.7929, 0.2805], ["O", "4c", 0.1907, 0.447, 0.2367], ["O", "4c", 0.2353, 0.6467, 0.7878]], "relaxed_in": "r²SCAN", "starting_structure": "a measured one from the Crystallography Open Database"}, "values": {"mean_charges_e": {"Ca": 1.64, "Zr": 2.76, "Si": 3.33, "O": -1.58}, "charges_of_unlike_sites_e": {"O1": -1.7, "O2": -1.57, "O3": -1.56, "O4": -1.55}, "mean_basin_volumes_Å3": {"Ca": 12.1, "Zr": 10.3, "Si": 2.8, "O": 15.5}}, "ground_state": {"method": "r²SCAN", "program": "our DFT code", "energy_above_hull_meV_per_atom": 9, "magnetic_order": "none"}, "run_times": {"this_property": ["Our DFT code, r²SCAN single point with Bader charges (11 atoms, 288 k-points): 21 s on 4 vCPUs (AMD EPYC)."]}}